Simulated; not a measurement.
{"formula": "MnWO4", "space_group": "P2/c", "property": "the electronic and static permittivities, Born charges and optical vibrations at Γ", "method": {"name": "the dielectric response, starting from the crystal as relaxed in r²SCAN+U (U = 1.7 eV on Mn and 3 eV on W)", "program": "our DFT code", "run_in": "r²SCAN+U, with HSE06's ε∞", "as_run": ["Our DFT code calculated the vibrations at Γ and the Born charges in r²SCAN+U, from the forces and the Berry phases with atoms moved, for the relaxed crystal, in its magnetic order. Perturbation theory here doesn't take that functional with spin, so the electronic permittivity is HSE06's, on the same structure. In our tests HSE06's electronic permittivity was 5% below the measured one in MnO, and 7 to 25% below PBEsol+U's in four oxides."], "by_quantity": ["birefringence: HSE06, on the structure from r²SCAN+U, of the electrons alone, at long wavelengths; in size", "electronic permittivity: HSE06, on the structure from r²SCAN+U", "refractive index: HSE06, on the structure from r²SCAN+U, of the electrons alone, at long wavelengths"], "in_general": "Perturbation theory gives the electronic permittivity and, except in most magnets, the Born charges. Where it can't take the ground state's functional, another stands in. Harmonic vibrations give the ions' part. Against measurements, r²SCAN's electronic permittivity was typically 5% off (HSE06's 2%), at worst 31% high or 66% low, and the top frequency 3%. Across 120 crystals, r²SCAN's static permittivity was typically 4% off below 20, and 21% above. Our DFT code gives the electrons' response and force constants. A repeat uses VASP. Our own scripts take slopes where runs give only forces or Berry phases, impose symmetry and sum rules, find the modes, and apply Gonze and Lee's formulas."}, "notes": ["Our DFT code calculated the vibrations at Γ and the Born charges in r²SCAN+U, from the forces and the Berry phases with atoms moved, for the relaxed crystal, in its magnetic order. Perturbation theory here doesn't take that functional with spin, so the electronic permittivity is HSE06's, on the same structure. In our tests HSE06's electronic permittivity was 5% below the measured one in MnO, and 7 to 25% below PBEsol+U's in four oxides."], "structure": {"cell": {"a": 4.824, "b": 5.771, "c": 5, "beta": 91.1}, "sites": [["Mn", "2e", 0, 0.1816, 0.25], ["W", "2f", 0.5, 0.6799, 0.25], ["O", "4g", 0.2483, 0.1263, 0.6048], ["O", "4g", 0.2898, 0.3969, 0.0578]], "relaxed_in": "r²SCAN+U (U = 1.7 eV on Mn and 3 eV on W)", "starting_structure": "a measured one from the Crystallography Open Database"}, "values": {"electronic_permittivity": "4.71 (in HSE06, on the structure from r²SCAN+U)", "static_permittivity": 15.1, "refractive_index": "2.171 (in HSE06, on the structure from r²SCAN+U)", "birefringence": "0.144 (in HSE06, on the structure from r²SCAN+U)", "lowest_optical_vibration_at_Γ_in_cm⁻¹": "90 (in r²SCAN+U)", "highest_vibration_at_Γ_without_the_longitudinal_shift_in_cm⁻¹": "872 (in r²SCAN+U)", "highest_vibration_at_Γ_with_the_longitudinal_shift_in_cm⁻¹": 887}, "notes_on_the_results": {"notes": ["Electronic permittivity ε∞, with the ions held: 4.42 along b, and from 4.67 to 5.05 in the plane of a and c, with a mean of 4.71. Well below the gap and above the vibrations, the mean gives a refractive index of 2.171, and the birefringence is 0.144.", "Born charges in e, as means over directions: Mn +2.80 (principal values +2.56, +2.58 and +3.25), W +6.17 (principal values +5.28, +5.81 and +7.43), O1 −2.12 (principal values −3.97, −1.42 and −0.98), O2 −2.36 (principal values −3.80, −2.28 and −1.01).", "Static permittivity, with the ions free and the cell held: 12.5 along b, and from 14.1 to 18.8 in the plane of a and c, with a mean of 15.1. Of the 10.4 that the ions add to the mean, 2.42 comes from the vibration at 270 cm⁻¹ (kinetic energy 83% O), 1.26 from that at 242 cm⁻¹ (81% O and 16% W) and 1.16 from that at 197 cm⁻¹ (73% Mn, 17% O and 10% W). The lowest vibration that adds 0.1 or more is at 150 cm⁻¹ (48% O and 44% Mn), and adds 0.80. The polar vibrations' mean frequency, weighted by what each adds and taken over inverse squares, is 244 cm⁻¹.", "Optical vibrations at Γ, without the longitudinal shift, run from 90 to 872 cm⁻¹, and number 33. The lowest one's kinetic energy is 82% W and 10% Mn, and the highest one's 96% O. With the field that a long polar wave brings, the highest frequency in any direction is 887 cm⁻¹, and that vibration's kinetic energy is 88% O and 11% W.", "For comparison, the crystal was relaxed again and calculated wholly in PBEsol, with a U of 3.9 eV on Mn and 6.2 eV on W. Its volume there is 0.2% larger. That gives a mean electronic permittivity of 5.24 and a static one of 16.2, with the lowest vibration at 91 cm⁻¹."]}, "run_times": {"this_calculation": ["Our DFT code, r²SCAN+U finite-difference Γ-point phonons with their ground state (24 atoms, 75 k-points, spin-polarised): 41 min on 16 vCPUs (Intel Xeon).", "Our DFT code, r²SCAN+U single point with Berry-phase polarisation, 19 runs (24 atoms, 90 k-points, spin-polarised): 71 s to 4.6 min each on 16 vCPUs, summing to 49 min.", "Our DFT code, HSE06 single point (24 atoms, 18 k-points, spin-polarised): 2.8 min on 16 vCPUs (Intel Xeon).", "Our DFT code, HSE06 DFPT permittivity and Born charges with their ground state (24 atoms, 18 k-points, spin-polarised): 9.8 min on 32 vCPUs (Intel Xeon).", "Our DFT code, PBEsol+U single point (24 atoms, 36 k-points, spin-polarised): 20 s on 4 vCPUs (Intel Xeon).", "Our DFT code, PBEsol+U single point (24 atoms, 144 k-points, spin-polarised): 25 s on 16 vCPUs (AMD EPYC).", "Our DFT code, PBEsol+U relaxation (24 atoms, 36 k-points, spin-polarised, 8 steps): 78 s on 16 vCPUs (Intel Xeon).", "Our DFT code, PBEsol+U single point with band energies, 3 runs (24 atoms, 144 k-points, spin-polarised): from 19 s (bands at 35 k-points) to 36 s (bands at 94 k-points) on 16 vCPUs, summing to 75 s.", "Our DFT code, PBEsol+U DFPT Γ-point phonons, permittivity and Born charges with their ground state (24 atoms, 75 k-points, 144-point k-mesh for the field's response in a reduced basis, spin-polarised): 28 min on 16 vCPUs (Intel Xeon).", "Together these used 38 vCPU-hours."]}}